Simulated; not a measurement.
{"reaction": "AuCl(NCMe) → AuCl + MeCN", "what": "Loss of NCMe from (acetonitrile)chlorogold as a neutral molecule, in the gas", "ligands": {"NCMe": "acetonitrile"}, "about": "Each species is calculated as one uncharged molecule in vacuum, in its lowest form found, whatever its form in a real solid, liquid or vapour. Molecules are chosen to fill series, and some have never been made.", "series": ["Loss of NCMe from MCl(NCMe) as a neutral molecule, in the gas", "Loss of L from AuClL as a neutral molecule, in the gas"], "method": {"program": "The DFT code, in Gaussian basis sets, with all electrons and scalar relativity (X2C).", "structures": "Shapes, conformers and spins were searched with the learned potential OrbMol-v2. The lowest few of each spin were then relaxed in PBE0-D3(BJ), which also gave the harmonic vibrations. That used x2c-TZVPPall on C and H, and the energies' basis on other atoms.", "energies": "Single points on those structures, each with a search for lower electronic states, in x2c-TZVPPall (quadruple zeta from K on) with added diffuse functions, and with no counterpoise correction. Open shells are unrestricted, and so is a singlet where that lowers it. Each species has the spin that is lowest in ωB97M-V, which is the main method. ωB97M(2) is a double hybrid. Its second-order term can fail badly for a partly filled d shell, above all in the first row.", "CCSD(T)": "On restricted Hartree–Fock orbitals, in x2c-TZVPPall, plus MP2's change on going to x2c-QZVPPall with added diffuse functions. Hf to Hg instead have cc-pwCVTZ-PP and cc-pwCVQZ-PP, with core potentials. The valence is correlated, with any shells just under it, and the rest is frozen. It isn't extrapolated to a complete basis.", "thermal_terms": "An ideal gas at 1 bar, of rigid rotors with PBE0-D3(BJ)'s unscaled harmonic vibrations. The entropy of modes under about 100 cm⁻¹ is damped by Grimme's formula. Only one conformer counts, so entropies and free energies of floppy molecules are rough. All the methods share these terms, and the spin–orbit shift.", "charges_and_bond_orders": "Intrinsic charges and spin populations come from the DFT code's own form of intrinsic atomic orbitals, and bond orders are Wiberg–Mayer indices in similar orbitals.", "spin_orbit_coupling": "Its shift is that of self-consistent two-component PBE0, in a triple-zeta basis with spin–orbit core potentials on heavy atoms. A light degenerate radical has its first-order lowering instead, and a free F, Cl or Br atom has its hydride's shift plus that lowering (an atom's from the DFT code's built-in PBE atom)."}, "check_against_measurements": "On 25 measured binding enthalpies of neutral ligands (mostly CO on transition metals, and amines and ethers on group 13), ωB97M-V is off by a mean of 13 kJ/mol (12%), and misses the marks that were set beforehand. Its changes between like molecules are 52% off, and 23 of the 27 clear ones have the right sign. The other methods' mean errors are PBE0-D3(BJ) 14% (a miss), r²SCAN-D4 17% (a miss), ωB97M(2) 27% (a miss), CCSD(T) 9.9% on 18. CCSD(T)'s leaves out 2 cases with a free Cu atom or opposed spins, withheld by a rule made after this check showed that such values can be far off.", "check_of_the_search": "Of 139 random reactions that were searched again, with 2.5 times the effort and other random starts, 0 of 263 species and 2 of 32 saddles came out over 4 kJ/mol lower. The largest fall in a barrier was 41 kJ/mol (13%). The reaction enthalpies moved by a mean of 0.1 kJ/mol (0.04%). That leaves out 1 whose repeat hadn't ended.", "products_less_reactants": {"enthalpy_at_298_K_kJ_per_mol": {"ωB97M-V": 166.6, "PBE0-D3(BJ)": 183.6, "r²SCAN-D4": 197.3, "ωB97M(2)": 181.7, "CCSD(T)": 176.9}, "agreement": "The 5 values agree on its sign. They span 31 kJ/mol, or 18% of ωB97M-V's.", "its_parts_kJ_per_mol": {"ωB97M-V electronic energy": 168.7, "spin–orbit shift": 3.0, "PBE0-D3(BJ) zero-point energy": -5.7, "heating to 298 K": 0.6}, "PBE0-D3(BJ)_entropy_at_298_K_J_per_mol_K": 151, "ωB97M-V_Gibbs_energy_at_1_bar_kJ_per_mol": {"298 K": 121, "500 K": 89, "700 K": 58}, "D3(BJ)_dispersion's_part_of_PBE0's_value_kJ_per_mol": 5.4}, "the_broken_bond_in_PBE0-D3(BJ)": {"ligand": "NCMe", "distances_Å": {"Au–N": 1.959}, "bond_order": 0.44, "relaxed_force_constant_N_per_m": 232, "ligand's_intrinsic_charge_e": 0.11, "ligand's_Bader_charge_e": 0.09, "electronic_energy_to_part_the_unrelaxed_fragments_kJ_per_mol": 186, "their_relaxation_afterwards_kJ_per_mol": {"the rest": 0, "the ligand": 0}}, "ceilings_on_the_rate": {"method": "A rough ceiling, as no path was searched: the equilibrium constant, times the rate at which the two products would rejoin if every collision of hard spheres 5 Å across did so, and at most kT/h. A barrier to rejoining, a change of spin or the need to line up makes the real rate lower, perhaps by powers of ten. It's the forward rate alone, in the high-pressure limit, so a small molecule at a reactor's pressure can be far slower, and a surface far faster. The rates aren't checked against measurements, and an error of 10 kJ/mol changes one 8-fold at 300 °C. The methods share their entropies, whose error can be tenfold too, and isn't in the spread.", "200 °C": {"log10_of_the_rate_per_s": {"ωB97M-V": -0.5, "PBE0-D3(BJ)": -2.4, "r²SCAN-D4": -3.9, "ωB97M(2)": -2.2, "CCSD(T)": -1.7}, "spread_across_methods_in_powers_of_ten": 3.4, "in_ωB97M-V": {"set_by": "the products' parting", "ΔH_kJ_per_mol": 165, "log10_of_the_prefactor_of_exp(−ΔH/RT)_per_s": 17.7}}, "300 °C": {"log10_of_the_rate_per_s": {"ωB97M-V": 2.7, "PBE0-D3(BJ)": 1.1, "r²SCAN-D4": -0.1, "ωB97M(2)": 1.3, "CCSD(T)": 1.7}, "spread_across_methods_in_powers_of_ten": 2.8, "in_ωB97M-V": {"set_by": "the products' parting", "ΔH_kJ_per_mol": 164, "log10_of_the_prefactor_of_exp(−ΔH/RT)_per_s": 17.6}}, "400 °C": {"log10_of_the_rate_per_s": {"ωB97M-V": 4.9, "PBE0-D3(BJ)": 3.6, "r²SCAN-D4": 2.5, "ωB97M(2)": 3.7, "CCSD(T)": 4.1}, "spread_across_methods_in_powers_of_ten": 2.4, "in_ωB97M-V": {"set_by": "the products' parting", "ΔH_kJ_per_mol": 163, "log10_of_the_prefactor_of_exp(−ΔH/RT)_per_s": 17.5}}}, "species": [{"species": "AuCl(NCMe)", "name": "(acetonitrile)chlorogold", "formula": "C2H3AuClN", "spin": "singlet", "starts_relaxed": {"by the learned potential": 48, "by DFT, until clearly higher": 3}, "in_PBE0-D3(BJ)": {"bonds_to_the_centre": [{"ligand": "Cl", "count": 1, "distances_Å": {"Au–Cl": 2.217}, "bond_order": 0.61, "relaxed_force_constant_N_per_m": 265, "ligand's_intrinsic_charge_e": -0.56}, {"ligand": "NCMe", "count": 1, "distances_Å": {"Au–N": 1.959}, "bond_order": 0.44, "relaxed_force_constant_N_per_m": 232, "ligand's_intrinsic_charge_e": 0.11}], "angles_degrees": {"Cl–Au–N": [180]}, "centre's_charge_e": {"intrinsic": 0.45, "Bader": 0.41}, "dipole_moment_D": 10.63, "highest_filled_level_eV": -7.0, "orbital_gap_eV": 6.07, "zero_point_energy_kJ_per_mol": 127.1, "entropy_at_298_K_J_per_mol_K": 343, "strongest_harmonic_infrared_bands_[cm⁻¹,km/mol]": [[318, 11], [391, 20], [994, 9], [1456, 26], [2424, 9]], "atoms_Å": "Au 0.000 0.000 0.000; Cl -0.749 -0.604 1.998; C 1.534 1.235 -4.098; C 1.048 0.844 -2.797; N 0.661 0.533 -1.765; H 1.655 0.354 -4.727; H 2.496 1.738 -3.997; H 0.823 1.915 -4.568"}}, {"species": "AuCl", "name": "gold monochloride", "formula": "AuCl", "spin": "singlet", "spins_tried": ["singlet", "triplet"], "starts_relaxed": {"by the learned potential": 14, "by DFT, until clearly higher": 2}, "in_PBE0-D3(BJ)": {"bonds_to_the_centre": [{"ligand": "Cl", "count": 1, "distances_Å": {"Au–Cl": 2.212}, "bond_order": 0.87, "relaxed_force_constant_N_per_m": 243, "ligand's_intrinsic_charge_e": -0.42}], "centre's_charge_e": {"intrinsic": 0.42, "Bader": 0.36}, "dipole_moment_D": 3.75, "highest_filled_level_eV": -8.01, "orbital_gap_eV": 4.24, "zero_point_energy_kJ_per_mol": 2.2, "entropy_at_298_K_J_per_mol_K": 252, "strongest_harmonic_infrared_bands_[cm⁻¹,km/mol]": [[371, 10]], "atoms_Å": "Au 0.000 0.000 0.000; Cl 0.393 0.899 1.983"}}, {"species": "MeCN", "name": "acetonitrile", "formula": "C2H3N", "smiles": "CC#N", "spin": "singlet"}], "run_times": ["search over shapes, conformers and spins, with the learned potential OrbMol-v2, 3 runs (2 to 8 atoms): 10 to 42 s each on 4 vCPUs (AMD EPYC).", "PBE0-D3(BJ) relaxations and vibrations, in the DFT code, 3 runs (2 to 8 atoms): 22 to 396 s each on 4 vCPUs (AMD EPYC).", "single points in four functionals, with PBE0's charges and bond orders, in the DFT code, 3 runs (2 to 8 atoms): 14 to 104 s each on 4 vCPUs (AMD EPYC).", "PBE0 single points without and with spin–orbit coupling, in the DFT code, 3 runs (2 to 8 atoms): 4 to 13 s each on 4 vCPUs (AMD EPYC).", "CCSD(T) in a triple-zeta basis, and MP2 in a quadruple-zeta one, in the DFT code (8 atoms): 38 s on 16 vCPUs (AMD EPYC).", "CCSD(T) in a triple-zeta basis, and MP2 in a quadruple-zeta one, in the DFT code (2 atoms): 7 s on 8 vCPUs (AMD EPYC).", "CCSD(T) in a triple-zeta basis, and MP2 in a quadruple-zeta one, in the DFT code (6 atoms): 6 s on 4 vCPUs (AMD EPYC).", "PBE0-D3(BJ) single points of the two unrelaxed fragments, in the DFT code (2 atoms): 16 s on 4 vCPUs (AMD EPYC)."]}